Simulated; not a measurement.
{"formula": "PtCu4Zn4", "space_group": "I4/mmm", "property": "relaxed structure and formation energy", "method": {"name": "r²SCAN", "program": "dft", "known_error": "On alloys and other crystals with few anions or none in our tests, it missed measured formation enthalpies by 0.05 eV per atom and volumes by 1.5% on average. Its competing phases and elements may have used any of our builds. Put on one zero, their energies agreed within 0.13 meV per atom in nine of ten, but about one magnetic run in fifty ended in another state."}, "notes": ["A learned potential took the relaxation's first steps, and DFT finished it. No distortion of lower symmetry was looked for, except any that an order of spins or orbitals brings, so the crystal may be unstable against one.", "The values with spin–orbit coupling rest on a further run, with no atom moved. All the others leave it out.", "The hull is built from a list of measured and predicted phases of these elements, in the same method. Most of those were relaxed by a learned potential and then loosely by DFT, which in a few left the potential's cell as it was.", "In our tests the cohesive energies of 22 transition metals missed by 0.4 eV per atom on average, and a compound carries its elements' errors in proportion.", "The states at the Fermi level are averaged over about 0.1 eV.", "The formation energy is relative to fcc Pt, fcc Cu and hcp Zn.", "Our list of phases has no other structure of this formula, so none was compared."], "structure": {"cell": {"a": 7.896, "c": 3.699}, "sites": [["Pt", "2a", 0, 0, 0], ["Cu", "8i", 0.3402, 0, 0], ["Zn", "8h", 0.3306, 0.3306, 0]], "relaxed_in": "r²SCAN", "before_relaxation": {"source": "a calculated one from the Alexandria database", "space_group": "I4/mmm", "cell": {"a": 8.021, "c": 3.742}, "sites": [["Pt", "2a", 0, 0, 0], ["Cu", "8i", 0.3401, 0, 0], ["Zn", "8h", 0.3311, 0.3311, 0]]}}, "values": {"formation_energy_eV_per_atom": -0.194, "energy_above_hull_meV_per_atom": 39, "cohesive_energy_eV_per_atom": 3.21, "band_gap_eV": 0.0, "states_at_fermi_level_per_eV_per_atom": 0.31, "unenhanced_sommerfeld_coefficient_mJ_per_K2_per_mol_of_atoms": 0.74, "density_g_per_cm3": 10.23, "volume_Å3_per_atom": 12.81, "magnetic_order": "none", "formation_energy_with_spin_orbit_eV_per_atom": -0.187, "band_gap_with_spin_orbit_eV": 0.0, "states_at_fermi_level_with_spin_orbit_per_eV_per_atom": 0.32, "dimensions_of_bonding": 3, "is_polar": false, "nearest_neighbours_Å": {"Cu–Cu": 2.52, "Zn–Zn": 2.58, "Pt–Zn": 2.65}, "neighbours": {"Pt": "8 Zn at 2.65 Å and 4 Cu at 2.69 Å [cuboctahedron]", "Cu": "5 Cu (1 at 2.52 and 4 at 2.57 Å), 6 Zn (2 at 2.61 and 4 at 2.65 Å) and 1 Pt at 2.69 Å [cuboctahedron]", "Zn": "4 Zn (2 at 2.58 and 2 at 2.67 Å), 6 Cu (2 at 2.61 and 4 at 2.65 Å) and 2 Pt at 2.65 Å [cuboctahedron]"}, "shortest_distances_of_other_pairs_Å": {"Pt–Pt": 3.7}, "lowest_mixture_of_other_formulas": [{"formula": "Cu3Zn", "space_group": "Pm-3m", "share_of_atoms": 0.556, "formation_energy_eV_per_atom": -0.076, "structure_is_by_analogy": true}, {"formula": "PtZn3", "space_group": "I4/mmm", "share_of_atoms": 0.333, "formation_energy_eV_per_atom": -0.441, "structure_is_from": "the Materials Project"}, {"formula": "PtCuZn2", "space_group": "I4/mmm", "share_of_atoms": 0.111, "formation_energy_eV_per_atom": -0.401, "structure_is_from": "Alexandria"}], "energy_above_that_mixture_meV_per_atom": 39}, "notes_on_the_results": {"notes": ["No lower state came from starting with parallel spins."]}, "run_times": {"relaxation_and_ground_state": ["The learned potential PET-MAD, first guess at the structure, which DFT may not use (9 atoms): 15 s on 4 vCPUs (Intel Xeon).", "r²SCAN single point, 5 runs (9 atoms): from 5 s (320 k-points, light settings) to 22 s (1,029 k-points) on 4 vCPUs (AMD EPYC), summing to 64 s.", "r²SCAN relaxation (9 atoms, 320 k-points, 5 steps): 15 s on 4 vCPUs (AMD EPYC).", "r²SCAN single point with band energies (9 atoms, 375 k-points, bands at 229 k-points): 11 s on 16 vCPUs (AMD EPYC).", "r²SCAN single point with density of states (9 atoms, 192 k-points, 1,536-point k-mesh for the density of states): 17 s on 4 vCPUs (AMD EPYC).", "r²SCAN+SOC single point with density of states (9 atoms, 192 k-points, 1,536-point k-mesh for the density of states): 23 s on 16 vCPUs (AMD EPYC).", "Together these used 16 vCPU-minutes."]}}